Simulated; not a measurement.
{"formula": "ScHf2Zn", "space_group": "I4/mmm", "property": "Bader charges", "method": {"name": "r²SCAN, with Bader's analysis of the density", "program": "our DFT code", "known_error": "In our tests on over 100 crystals, our DFT code's and VASP's mean charges of an element differed by 0.01 e in the median, and by about 0.3 e at most, in perchlorates, where our DFT code's match a calculation with all the electrons."}, "notes": ["Sites are numbered by element in the order of the structure's list, and are given only where an element's atoms differ by 0.05 e or more.", "A Bader charge is not an oxidation state: in a salt it's usually smaller, and in an alloy it also counts how the atoms share the space.", "Our own script averages the atoms' charges, and gives any maximum of the density on a bond between two like atoms of a non-metal or metalloid to those atoms.", "Electrons between the atoms, as in an electride, count as an atom's unless the density has a maximum there.", "The values leave out spin–orbit coupling."], "caution": "The crystal's structure or ground state is in some doubt; see the notes after the results.", "structure": {"cell": {"a": 4.531, "c": 15.937}, "sites": [["Sc", "4e", 0, 0, 0.139], ["Hf", "4c", 0, 0.5, 0], ["Hf", "4e", 0, 0, 0.3651], ["Zn", "4d", 0, 0.5, 0.25]], "relaxed_in": "r²SCAN", "starting_structure": "a calculated one from the Alexandria database"}, "values": {"mean_charges_e": {"Sc": 1.37, "Hf": -0.06, "Zn": -1.24}, "charges_of_unlike_sites_e": {"Hf1": -0.18, "Hf2": 0.06}, "mean_basin_volumes_Å3": {"Sc": 12.1, "Hf": 23.7, "Zn": 22.2}}, "ground_state": {"method": "r²SCAN", "program": "our DFT code", "energy_above_hull_meV_per_atom": 68, "magnetic_order": "ferromagnetic", "kind_of_order_is_decided_in_this_method": false}, "notes_on_the_results": {"notes": ["The remaining notes are on the crystal's structure and ground state.", "The magnetic order is undecided, since the lowest states are too close to rank with confidence. DFT often gives a metal weak moments that the real one lacks, so this one's may not be real."]}, "run_times": {"this_property": ["Our DFT code, r²SCAN single point with Bader charges (8 atoms, 512 k-points, spin-polarised): 2.2 min on 4 vCPUs (Intel Xeon)."]}}